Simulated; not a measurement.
{"formula": "Cs3Sr2UTe6", "space_group": "C2/m", "property": "magnetic ground state among collinear orders", "method": {"name": "r²SCAN+rVV10", "program": "dft", "known_error": "On compounds of Ce, Yb and the actinides in our tests, it told rightly whether a magnet has a net moment or is an antiferromagnet in 29 of 41, and gave moments to 30 of 43 that have no magnetic order. Its competing phases and elements may have used any of our builds. Put on one zero, their energies agreed within 0.13 meV per atom in nine of ten, but about one magnetic run in fifty ended in another state."}, "notes": ["The moments are spins alone, and a site's is that within a sphere whose radius is about 0.4 of its atom's shortest bond.", "A label such as Te1 counts that element's sites, in the structure's order.", "The values with spin–orbit coupling rest on a further run, with no atom moved and the spins started along c. All the others leave it out. A small change in an actinide's spin doesn't show that the coupling matters little.", "A partly filled 5f shell has several states in r²SCAN, and a calculation can end in one that is up to 0.1 eV per atom above the lowest, with another gap and another ranking of the magnetic orders.", "The moments on uranium are the spins alone, without the orbital moment, which opposes the spin and is usually as large or larger. The real moments on uranium, and their order, may be quite different, or they may vanish.", "With moments on an open 5f shell, the gap in r²SCAN+rVV10 was typically one to two thirds of HSE06's in our tests, both without spin–orbit coupling, which may narrow them."], "caution": "Some of these results are doubtful; see the notes after them.", "values": {"magnetic_order": "antiferromagnetic", "kind_of_order_is_decided_in_this_method": true, "net_moment_μB_per_formula_unit": 0.0, "site_moments_μB": {"U": [1.7, -1.7], "Te1": [0.07, -0.07], "Te2": [0.07, -0.07]}, "with_spin_orbit": {"sizes_of_spin_moments_μB": {"U": 1.52}}, "without_it_on_the_same_k_points": {"sizes_of_spin_moments_μB": {"U": 1.7}}, "list_of_orders": [{"order": "the ground state's order (spins opposed in half of the U–U pairs at 8.15 Å and none at 9.21 Å)", "energy_meV_per_magnetic_atom": -6.7}, {"order": "spins opposed in half of the U–U pairs at 8.15 Å and all at 9.21 Å", "energy_meV_per_magnetic_atom": -6.2}, {"order": "spins opposed in all of the U–U pairs at 8.15 Å and none at 9.21 Å", "energy_meV_per_magnetic_atom": -5.9}, {"order": "spins opposed in all of the U–U pairs at 8.15 Å and all at 9.21 Å", "energy_meV_per_magnetic_atom": -5.8}, {"order": "parallel spins", "energy_meV_per_magnetic_atom": 0}]}, "structure": {"cell": {"a": 8.166, "b": 14.097, "c": 9.206, "beta": 107.03}, "sites": [["Cs", "2a", 0, 0, 0], ["Cs", "4g", 0, 0.3224, 0], ["Sr", "4h", 0, 0.1651, 0.5], ["U", "2d", 0, 0.5, 0.5], ["Te", "4i", 0.2643, 0, 0.7006], ["Te", "8j", 0.2169, 0.3475, 0.6948]], "relaxed_in": "r²SCAN+rVV10", "starting_structure": "a calculated one from the Alexandria database"}, "ground_state": {"method": "r²SCAN+rVV10", "program": "dft", "energy_above_hull_meV_per_atom": 6}, "notes_on_the_results": {"notes": ["By their coarse meshes of k-points, the list's energies can be several meV off.", "Spins are opposed in half of the U–U pairs at 8.15 Å and in all at 8.17 Å. The spins form alternating (110) layers, 6.8 Å apart. With its spins parallel, the net moment is 1.00 μB per formula unit, which counts the spin outside the spheres too.", "This is the lowest state found from seven collinear starts. The list's distances and energies, per U, are from rougher runs with fewer k-points, on the structure relaxed from parallel spins. With the full k-points, and relaxed only where that promised a gain, this state lies 5.9 meV per U below parallel spins. Relaxing this order promised next to no gain, so its structure is the one to which the parallel start relaxed. The list leaves out further states, from −1.6 up."]}}